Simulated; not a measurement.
{"material": "amorphous Lu₅₀Ta₅₀ oxide", "nominal_atomic_percent": {"Lu": 16.67, "O": 66.67, "Ta": 16.67}, "how_its_cells_were_made": "The learned potential PET-MAD-S 1.6 cooled 6 melts of about 102 atoms (starting temperature 4200 to 4500 K) at 93 to 99 K/ps, with its pressure corrected to DFT's, to 45% of their starting temperature, and then to 300 K in a few ps. VASP, in r²SCAN+rVV10 without spin, then relaxed each glass's atoms and volume at 0 K. Springs kept the hot anions from pairing. So fast a quench leaves more disorder than a real glass has, and the composition may really crystallise or unmix.", "cell": "Number 3 of 6. One cell's values scatter about the glass's.", "atoms_in_the_cell": {"Lu": 17, "O": 68, "Ta": 17}, "structure": {"method": "A learned potential's quench, last relaxed in r²SCAN+rVV10 by our DFT code.", "cubic_cell_side_angstrom": 11.047, "positions_angstrom": {"Lu": [[2.3, 1.05, 1.3], [0.18, 10.0, 10.53], [10.0, 7.3, 2.08], [2.02, 5.25, 10.63], [6.59, 5.21, 4.54], [1.19, 8.1, 4.94], [8.71, 7.8, 7.36], [0.56, 4.84, 7.48], [5.23, 7.29, 9.69], [3.53, 10.35, 7.71], [7.24, 1.96, 3.3], [3.46, 2.93, 5.51], [8.98, 2.8, 6.63], [6.65, 10.93, 6.09], [5.62, 1.67, 0.36], [6.54, 9.79, 2.49], [3.96, 7.49, 2.67]], "O": [[3.97, 0.33, 0.09], [10.46, 8.65, 8.53], [2.68, 4.64, 6.78], [10.08, 4.59, 5.79], [0.43, 3.56, 3.39], [5.31, 0.79, 7.58], [6.15, 5.65, 10.86], [8.09, 9.71, 8.95], [4.36, 9.6, 2.01], [7.05, 9.0, 6.65], [9.43, 2.05, 10.46], [1.82, 10.02, 0.88], [11.02, 8.77, 3.28], [5.3, 3.24, 4.05], [9.04, 10.55, 10.99], [1.98, 9.06, 9.58], [5.06, 3.54, 6.98], [8.28, 5.38, 3.07], [7.61, 7.31, 9.37], [2.91, 3.97, 3.65], [4.81, 5.98, 5.54], [0.14, 1.21, 2.19], [1.42, 2.37, 5.6], [3.85, 2.59, 1.36], [0.85, 6.28, 1.28], [5.67, 8.09, 3.97], [1.52, 3.62, 9.29], [9.86, 2.2, 4.66], [6.87, 0.67, 1.72], [8.06, 0.99, 7.4], [10.73, 2.8, 7.72], [7.86, 3.54, 4.86], [0.67, 3.78, 0.85], [4.9, 2.91, 9.7], [2.24, 6.57, 3.76], [4.76, 9.65, 5.94], [3.9, 7.63, 0.43], [9.24, 5.68, 8.19], [3.42, 0.7, 5.81], [2.5, 0.87, 3.44], [8.45, 4.53, 10.9], [5.59, 0.25, 4.05], [10.76, 5.85, 3.56], [3.67, 5.76, 9.2], [7.3, 6.69, 5.91], [6.95, 1.31, 9.77], [8.15, 0.05, 4.41], [1.01, 6.31, 9.12], [4.57, 7.44, 7.48], [9.07, 2.99, 2.27], [10.53, 0.34, 8.81], [9.7, 8.66, 5.65], [0.05, 10.9, 4.76], [6.11, 5.54, 8.29], [5.57, 5.69, 2.56], [2.27, 0.95, 8.31], [4.5, 9.36, 9.47], [2.93, 9.03, 4.11], [0.81, 1.28, 10.81], [8.11, 6.96, 0.97], [6.35, 3.43, 1.65], [0.64, 6.85, 6.63], [8.51, 8.9, 2.85], [3.16, 5.25, 1.56], [10.1, 8.31, 0.19], [7.62, 3.49, 8.27], [6.65, 9.04, 0.45], [1.98, 9.06, 6.83]], "Ta": [[0.85, 1.87, 8.94], [9.69, 4.21, 4.01], [1.07, 7.98, 8.18], [4.31, 5.4, 7.43], [5.95, 2.37, 8.35], [8.26, 8.68, 10.69], [3.78, 10.69, 4.33], [3.52, 9.5, 0.09], [0.58, 1.57, 4.21], [10.39, 2.47, 0.97], [4.44, 4.0, 2.44], [8.66, 0.47, 9.31], [7.28, 5.26, 1.23], [9.59, 9.75, 4.2], [5.69, 7.84, 5.88], [7.77, 5.22, 9.21], [1.43, 5.2, 2.75]]}}, "density": {"method": "The volume that VASP's r²SCAN+rVV10 gave after the learned potential's quench.", "known_error": "It was 4% from the measured density (root mean square) in 45 oxide glasses and dense films.", "g_per_cm3": 8.79}, "thermal_conductivity": {"method": "Calculated by the harmonic theory of Allen and Feldman, in r²SCAN+rVV10 without spin, by our plane-wave PAW DFT code. That relaxed the cell's atoms again at its volume, to 0.003 eV/Å, and found its force constants by perturbation theory, at 500 eV and Γ. They were interpolated to 4×4×4 wavevectors, with the long-ranged forces of the Born charges. A mode's diffusivity sums its couplings to the others by the heat flux, and we gave that sum's delta function a Gaussian's standard deviation of 1 meV, which is four spacings of the lower half of the modes. The modes have Bose–Einstein statistics, and the structure is frozen at every temperature. Anharmonicity, the long free paths of sound waves, any electrons' heat and a film's interfaces are left out.", "known_error": "It usually reads low, and it failed its check on films. For about 55 bulk oxide glasses at room temperature, it gave a median 0.8 of the measured value, and 0.65 to 1.1 for eight in ten. About a quarter of those were measured as diffusivities, which we multiplied by our own heat capacities. For 19 oxide and nitride films the median was 0.8 too, but that range was 0.5 to 1.6, and it predicted the changes between one laboratory's films no better than assuming none. In–Zn and In–Ga–Zn oxides read 0.45 to 0.75, and no oxide of Hf or Zr could be checked. Other temperatures are nearly unchecked, and the cold values can be much lower still, as Si₃N₄'s was at 100 K.", "at_300_k_w_per_m_k": 0.701, "along_x_y_and_z_at_300_k_w_per_m_k": [0.678, 0.702, 0.721], "by_temperature_w_per_m_k": {"100 K": 0.37, "150 K": 0.49, "200 K": 0.582, "250 K": 0.651, "300 K": 0.701, "400 K": 0.764, "500 K": 0.8, "600 K": 0.821}}, "dielectric_response": {"method": "Perturbation theory in r²SCAN+rVV10 by our DFT code, on a shifted 2×2×2 mesh, with the ions' part from the harmonic modes at Γ. One soft mode can dominate that part in a cell.", "known_error": "These weren't themselves checked against measurements. In 356 oxide cells both constants were a median 2% above those of a method in VASP, whose static constant erred by about 25% against measured oxides. That one was 1.6 to 1.8 times too high for five of nine films with much La or Zr, and only 0.4 to 0.6 of the four highest measured constants, those of Nb₂O₅, SrTa₂O₆, LaLuO₃ and a bismuth borate.", "electronic_dielectric_constant": 4.15, "static_dielectric_constant": 18.0, "mean_born_charges_e": {"Lu": 3.87, "O": -2.35, "Ta": 5.54}}, "run_times": ["r²SCAN+rVV10 relaxation, perturbation theory with a field and Allen–Feldman sums in our DFT code (102 atoms): 802 s on 16 vCPUs (AMD EPYC)."]}